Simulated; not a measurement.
{"material": "amorphous SiO₂/largely crystalline HfO₂ with an oxide layer of 75% Ga and 25% Nd", "family": "dipole layers between amorphous silica and largely crystalline hafnia", "design": {"dopant": "Ga", "codopant": "Nd", "share": 25}, "added_cations_1e14_per_cm2": {"Ga": 5.44, "Nd": 1.81}, "method": "Learned potentials made this structure. NEP89 quenched the two films, and PET-MAD relaxed them, and then, with every mass set to 25 u, melted the middle of the stack at 5000 K, held it at 3200 K for 4.5 ps, cooled it to 1400 K in 9 ps and then to 100 K, and relaxed it. r²SCAN in our DFT code at 500 eV (PAW, Γ point, dipole correction) then relaxed it for up to 12 steps, towards 0.12 eV/Å. Atoms tagged 0 stayed where the potentials put them, and those tagged 2 moved as one body. The undoped stacks' and crystalline oxides' values were calculated beforehand in our DFT code, with the same PAW files. A threshold shift is the vacuum step of a blank, which is the same stack with a layer of HfO₂, less this stack's. The learned potential is poor for open 4f shells, so it melted La in place of Nd, and only the DFT relaxation tells the two apart. There Nd is trivalent, with its 4f electrons held in the core, so their levels are left out of the gap.", "check_against_measurements": "This method missed its check: for six elements, differences between mean shifts were 0.32 V off, where 0.25 was allowed and predicting no change gives 0.44. That supports a large change's direction, and not its size. The other quantities are unchecked. No measured shift was compared for Ga. No measured shift was compared for Nd.", "limits": "There is no silicon channel, gate metal or fixed charge, and the layer was put at the interface by hand. The potentials have no explicit long-range electrostatics. PET-MAD's energies favour large dipoles more than r²SCAN's do, so it probably exaggerates differences between layers. The slab's free faces can set its gap. The melt's height is fixed by an assumed volume for each oxide, which the added thickness mostly repeats.", "note": "This is one small glass. Its step scatters from glass to glass by 0.6 to 1.2 V, depending on the layer, so only the mean of many is a prediction. A state's shares are as our DFT code divides it among the atoms, and another division would give other shares.", "caution": "Some of these results are doubtful; see the notes after them.", "zero_of_the_shifts": "The blank only adds HfO₂ to HfO₂, which should shift nothing, yet its vacuum step lies 0.26 ± 0.05 V from that of the stack with no layer, for an unknown cause. So the zero of these shifts is unsure by about that much, and those from the blank were mostly more negative than the measured ones. This layer's mean shift is negative from the blank and positive from the stack with no layer, so the calculation doesn't show which way it moves a threshold.", "threshold_shift_of_all_cells_V": {"mean": -0.177, "standard_error": 0.075, "cells": 128, "mean_from_the_stack_with_no_layer": 0.088}, "r2SCAN": {"vacuum_step_hafnia_less_silica_eV": -1.791, "slab_gap_eV": 3.594, "highest_filled_state_shares": {"Si": 0.0, "O": 0.95, "Hf": 0.02, "Ga": 0.01, "Nd": 0.02}, "lowest_empty_state_shares": {"Si": 0.0, "O": 0.39, "Hf": 0.61, "Ga": 0.0, "Nd": 0.0}, "threshold_shift_V": 0.386, "largest_force_left_eV_per_angstrom": 0.272, "dopants": {"Ga": {"effective_coordination_number": 3.91, "oxygen_bond_angstrom": 1.851, "share_of_its_oxygens_on_Si": 0.16, "share_of_its_oxygens_on_Hf": 0.58}, "Nd": {"effective_coordination_number": 4.72, "oxygen_bond_angstrom": 2.378, "share_of_its_oxygens_on_Si": 0.4, "share_of_its_oxygens_on_Hf": 0.4}}, "Si_O_Si_bridges": 45, "oxygens_on_one_Si": 6, "O_O_bonds": 0}, "structure_from_the_learned_potentials": {"cell_angstrom": [10.5, 10.5, 29.0], "elements": "Si O Si O O Si Si O Si O O O O Si O Si O O O O Si O Si O O Si Si Si O O O O Si O O Si O O O Si O O O Si O Si O O O O O O O Si Si O O O O O O O Si Si Si O Si O O Si O O O Hf O O O Hf Hf O Hf O O O O O O O O O O Hf O O O Hf O O O Hf O O O O O Hf O O O Hf O Hf O Hf Hf O Hf O O O O O Hf Hf O Hf Hf O O O Hf O Hf Hf O O Hf O O O Hf O Hf Hf Ga O O Ga O O Ga Ga O O O O O O Nd Nd O Ga Ga O", "tags": "00001100011011111111101000011110101011010100110101001100111000000000110012211121221212212221111111212211222122122122121112221111221221122122211111111111111111111111", "positions_angstrom": [[4.75, 7.036, 8.763], [2.42, 5.132, 6.017], [0.911, 1.338, 6.282], [9.968, 1.146, 5.513], [7.756, 2.659, 11.374], [7.227, 5.567, 9.425], [4.015, 5.354, 6.395], [6.361, 6.863, 8.973], [9.177, 10.267, 5.946], [10.05, 7.58, 9.706], [5.78, 8.848, 10.582], [8.077, 5.046, 8.116], [5.283, 7.652, 12.898], [4.39, 1.186, 11.165], [6.301, 4.458, 10.181], [9.572, 9.894, 12.482], [2.101, 4.666, 10.942], [9.453, 9.167, 13.914], [4.514, 0.952, 9.558], [2.832, 0.669, 11.41], [1.506, 4.875, 9.426], [4.184, 5.686, 8.004], [2.058, 9.673, 11.175], [8.884, 2.545, 8.228], [4.571, 6.675, 5.607], [6.017, 2.934, 6.37], [1.333, 4.062, 6.611], [6.711, 10.085, 11.009], [1.793, 9.049, 9.683], [6.382, 4.244, 12.961], [5.601, 0.345, 12.004], [9.097, 10.41, 7.586], [1.568, 5.48, 12.312], [2.568, 8.235, 5.626], [7.641, 5.993, 17.855], [8.727, 3.839, 7.254], [9.389, 0.995, 12.655], [7.014, 0.666, 9.832], [7.56, 3.459, 6.165], [9.816, 6.176, 10.503], [10.188, 4.301, 6.617], [4.922, 2.688, 11.467], [1.618, 2.688, 5.776], [0.97, 7.788, 8.979], [1.837, 6.428, 9.018], [9.254, 2.024, 11.364], [4.386, 8.223, 7.703], [10.447, 3.022, 11.695], [6.209, 0.022, 7.622], [9.644, 1.046, 10.083], [0.701, 8.116, 7.444], [10.209, 9.089, 5.425], [10.381, 4.926, 9.609], [4.649, 8.008, 11.468], [6.171, 10.5, 5.992], [0.667, 1.459, 7.882], [8.234, 6.004, 10.637], [2.673, 6.396, 12.981], [4.158, 7.022, 10.271], [5.818, 1.536, 5.53], [7.659, 10.104, 5.416], [1.819, 3.884, 8.132], [4.148, 8.184, 6.08], [5.887, 1.155, 8.731], [1.2, 8.951, 6.14], [4.926, 4.071, 5.977], [9.696, 1.158, 8.472], [5.078, 9.391, 5.49], [0.202, 6.292, 11.846], [6.355, 3.524, 11.523], [1.77, 10.483, 6.152], [5.759, 2.565, 7.94], [2.614, 7.743, 19.853], [4.326, 2.486, 23.16], [0.326, 9.49, 21.572], [10.419, 6.398, 18.752], [1.79, 2.509, 18.073], [6.46, 7.817, 17.798], [6.992, 7.736, 22.057], [9.691, 3.004, 14.59], [4.329, 5.985, 23.159], [3.183, 0.737, 23.582], [9.753, 0.874, 19.634], [5.625, 7.735, 23.529], [0.989, 4.568, 13.565], [0.328, 5.988, 21.571], [5.576, 9.489, 21.573], [0.284, 4.795, 16.425], [0.373, 4.236, 23.526], [8.102, 2.486, 21.768], [8.104, 5.987, 21.766], [0.827, 4.45, 18.177], [7.772, 7.736, 19.913], [0.242, 0.23, 16.224], [4.453, 3.96, 18.841], [3.583, 5.843, 19.516], [2.15, 1.998, 13.96], [5.226, 6.405, 18.612], [8.432, 4.237, 23.579], [8.674, 5.847, 19.567], [5.574, 2.488, 21.573], [3.184, 7.737, 23.581], [2.164, 4.297, 19.991], [6.05, 8.012, 15.93], [0.323, 2.485, 21.569], [9.578, 2.485, 23.156], [3.182, 4.237, 23.584], [10.331, 9.143, 18.567], [5.624, 4.236, 23.529], [9.58, 9.486, 23.16], [7.282, 0.675, 20.01], [9.577, 5.985, 23.157], [0.376, 0.738, 23.528], [6.877, 5.009, 14.712], [1.741, 4.237, 22.056], [2.854, 9.488, 21.769], [3.443, 9.667, 19.494], [5.576, 5.986, 21.572], [5.158, 9.18, 18.596], [7.55, 9.669, 17.971], [2.369, 5.941, 17.95], [8.434, 0.738, 23.584], [4.328, 9.487, 23.158], [6.991, 0.737, 22.058], [2.079, 0.718, 19.964], [8.717, 9.604, 19.62], [6.198, 4.421, 17.761], [1.901, 9.435, 14.195], [2.851, 2.488, 21.771], [2.855, 5.986, 21.769], [3.197, 2.498, 19.512], [5.624, 0.738, 23.531], [1.741, 0.736, 22.054], [1.215, 7.756, 17.965], [7.279, 4.274, 19.859], [8.103, 9.487, 21.775], [1.743, 7.737, 22.055], [4.461, 1.014, 19.043], [8.434, 7.734, 23.583], [0.375, 7.738, 23.528], [6.99, 4.237, 22.055], [9.539, 2.201, 17.56], [0.613, 0.696, 18.065], [8.458, 2.452, 19.315], [2.883, 0.454, 14.283], [5.441, 5.23, 16.087], [8.603, 5.878, 14.503], [0.6, 2.687, 13.4], [3.251, 8.803, 11.864], [0.927, 7.766, 16.051], [0.347, 9.27, 15.152], [10.061, 4.867, 14.799], [0.542, 9.658, 11.805], [7.48, 3.733, 16.081], [7.602, 0.851, 15.424], [9.755, 4.06, 19.43], [8.075, 9.567, 11.754], [2.277, 9.609, 17.918], [6.716, 9.707, 14.439], [3.547, 7.744, 14.535], [4.434, 10.183, 14.675], [8.641, 2.215, 15.916], [6.169, 0.507, 18.486], [6.785, 2.325, 18.116]]}, "structure_after_r2SCAN": {"cell_angstrom": [10.5, 10.5, 29.0], "elements": "Si O Si O O Si Si O Si O O O O Si O Si O O O O Si O Si O O Si Si Si O O O O Si O O Si O O O Si O O O Si O Si O O O O O O O Si Si O O O O O O O Si Si Si O Si O O Si O O O Hf O O O Hf Hf O Hf O O O O O O O O O O Hf O O O Hf O O O Hf O O O O O Hf O O O Hf O Hf O Hf Hf O Hf O O O O O Hf Hf O Hf Hf O O O Hf O Hf Hf O O Hf O O O Hf O Hf Hf Ga O O Ga O O Ga Ga O O O O O O Nd Nd O Ga Ga O", "tags": "00001100011011111111101000011110101011010100110101001100111000000000110012211121221212212221111111212211222122122122121112221111221221122122211111111111111111111111", "positions_angstrom": [[4.75, 7.036, 8.763], [2.42, 5.132, 6.017], [0.911, 1.338, 6.282], [9.968, 1.146, 5.513], [7.709, 2.754, 11.341], [7.208, 5.552, 9.396], [4.015, 5.354, 6.395], [6.361, 6.863, 8.973], [9.177, 10.267, 5.946], [10.018, 7.577, 9.65], [5.678, 8.772, 10.6], [8.077, 5.046, 8.116], [5.255, 7.392, 12.875], [4.412, 1.141, 11.166], [6.232, 4.43, 10.043], [9.45, 9.841, 12.326], [2.068, 4.659, 10.941], [9.292, 9.145, 13.762], [4.51, 0.916, 9.559], [2.872, 0.604, 11.482], [1.482, 4.866, 9.423], [4.184, 5.686, 8.004], [2.041, 9.628, 11.227], [8.884, 2.545, 8.228], [4.571, 6.675, 5.607], [6.017, 2.934, 6.37], [1.333, 4.062, 6.611], [6.681, 9.983, 10.914], [1.814, 9.01, 9.722], [6.189, 4.517, 12.727], [5.65, 0.288, 11.974], [9.097, 10.41, 7.586], [1.531, 5.506, 12.282], [2.568, 8.235, 5.626], [7.205, 6.331, 17.447], [8.727, 3.839, 7.254], [9.073, 0.904, 12.576], [6.999, 0.637, 9.82], [7.56, 3.459, 6.165], [9.781, 6.184, 10.463], [10.188, 4.301, 6.617], [4.924, 2.639, 11.468], [1.618, 2.688, 5.776], [0.97, 7.788, 8.979], [1.812, 6.416, 9.009], [9.16, 2.007, 11.353], [4.386, 8.223, 7.703], [10.439, 2.876, 11.702], [6.209, 0.022, 7.622], [9.584, 1.03, 10.072], [0.701, 8.116, 7.444], [10.209, 9.089, 5.425], [10.359, 4.912, 9.61], [4.59, 7.873, 11.474], [6.171, 10.5, 5.992], [0.667, 1.459, 7.882], [8.204, 5.977, 10.621], [2.642, 6.39, 12.971], [4.117, 6.931, 10.253], [5.818, 1.536, 5.53], [7.659, 10.104, 5.416], [1.819, 3.884, 8.132], [4.148, 8.184, 6.08], [5.887, 1.155, 8.731], [1.2, 8.951, 6.14], [4.926, 4.071, 5.977], [9.696, 1.158, 8.472], [5.078, 9.391, 5.49], [0.194, 6.356, 11.786], [6.291, 3.586, 11.436], [1.77, 10.483, 6.152], [5.759, 2.565, 7.94], [2.223, 8.12, 19.413], [3.903, 2.851, 22.701], [-0.097, 9.854, 21.113], [9.99, 6.766, 18.363], [1.341, 2.885, 17.627], [6.136, 8.181, 17.442], [6.569, 8.1, 21.598], [9.316, 3.232, 14.27], [3.906, 6.349, 22.7], [2.76, 1.101, 23.123], [9.31, 1.252, 19.214], [5.202, 8.099, 23.07], [0.829, 4.647, 13.499], [-0.095, 6.353, 21.112], [5.154, 9.853, 21.114], [-0.263, 5.147, 16.052], [-0.05, 4.6, 23.067], [7.679, 2.85, 21.309], [7.682, 6.351, 21.307], [0.397, 4.831, 17.748], [7.323, 8.11, 19.437], [-0.115, 0.49, 15.798], [4.016, 4.35, 18.374], [3.194, 6.179, 19.086], [2.001, 2.103, 14.073], [4.768, 6.842, 18.125], [8.009, 4.601, 23.12], [8.239, 6.177, 19.139], [5.151, 2.852, 21.114], [2.761, 8.102, 23.122], [1.745, 4.648, 19.56], [6.002, 8.113, 15.5], [-0.1, 2.85, 21.11], [9.155, 2.85, 22.697], [2.759, 4.601, 23.125], [9.924, 9.523, 18.143], [5.201, 4.6, 23.07], [9.158, 9.85, 22.701], [6.817, 1.04, 19.528], [9.154, 6.35, 22.698], [-0.047, 1.102, 23.07], [6.422, 5.798, 14.184], [1.318, 4.601, 21.597], [2.431, 9.852, 21.31], [3.065, 10.066, 19.021], [5.154, 6.35, 21.113], [4.75, 9.607, 18.015], [7.186, 10.042, 17.489], [1.961, 6.274, 17.555], [8.012, 1.103, 23.125], [3.905, 9.851, 22.699], [6.568, 1.101, 21.599], [1.677, 1.089, 19.509], [8.307, 9.994, 19.175], [5.716, 4.851, 17.174], [1.823, 9.572, 14.003], [2.428, 2.852, 21.312], [2.432, 6.35, 21.31], [2.764, 2.872, 19.04], [5.201, 1.102, 23.072], [1.318, 1.1, 21.595], [0.838, 8.111, 17.676], [6.855, 4.623, 19.457], [7.68, 9.851, 21.317], [1.32, 8.101, 21.596], [4.052, 1.408, 18.571], [8.011, 8.098, 23.124], [-0.048, 8.102, 23.069], [6.567, 4.601, 21.596], [9.058, 2.518, 17.118], [0.161, 1.086, 17.608], [7.994, 2.824, 18.854], [2.826, 0.566, 14.152], [4.865, 5.698, 15.59], [8.305, 6.194, 13.962], [0.46, 2.781, 13.467], [3.239, 8.717, 11.9], [0.799, 7.954, 15.76], [0.227, 9.459, 14.89], [9.657, 5.102, 14.367], [0.479, 9.704, 11.742], [6.995, 4.326, 15.589], [6.971, 1.34, 15.212], [9.313, 4.412, 18.974], [8.045, 9.375, 11.543], [1.891, 9.981, 17.486], [6.625, 10.001, 14.246], [3.4, 7.822, 14.51], [4.338, 10.187, 14.504], [8.039, 2.732, 15.534], [5.761, 0.913, 17.924], [6.346, 2.74, 17.626]]}, "notes_on_the_results": {"known_limit": "Where our DFT code holds a lanthanide's 4f shell in the core, it uses pslibrary's PAW files with an added f projector. That projector was set by agreement with VASP, so a repeat in VASP isn't wholly independent. "}, "run_times": ["melt and quench of 2 cells with the learned potential PET-MAD, 64 runs (164 atoms): 2,640 to 5,559 s each on 4 vCPUs (AMD EPYC, Intel Xeon).", "r²SCAN relaxation in our DFT code, 128 runs (164 atoms): 117 to 1,167 s each on 16 vCPUs (AMD EPYC, Intel Xeon).", "HSE06 single point in our DFT code, 4 runs (164 atoms): 481 to 775 s each on 16 vCPUs (AMD EPYC, Intel Xeon)."]}